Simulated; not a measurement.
{"formula": "SrCa3Sn4O12", "space_group": "Pm", "property": "refractive index and optical absorption", "method": {"name": "r²SCAN by independent particles, moved to HSE06's gap, without excitons, local fields, phonons or spin–orbit coupling", "program": "dft", "known_error": "In our tests on 54 crystals with direct gaps over 1.2 eV, it missed the refractive index measured below the gap by 3% on average, while Abbe numbers were about a quarter too high, and absorption near the edge was often only half the measured."}, "notes": ["The onsets share the error of HSE06's gap. In our tests on 31 oxides and halides of Zn, Cd, Ga, In, Ge, Sn or Sb, HSE06's gap was nearly always narrower than the measured one, by 0.55 eV on average.", "The remaining notes are on the crystal's structure and ground state.", "The gap in r²SCAN is typically 20 to 30% too narrow, by our tests."], "structure": {"cell": {"a": 5.567, "b": 7.949, "c": 5.7, "beta": 90.04}, "sites": [["Sr", "1a", -0.0007, 0, 0.0026], ["Ca", "1a", 0.474, 0, 0.4919], ["Ca", "1b", 0.5001, 0.5, 0.5897], ["Ca", "1b", 0.9777, 0.5, 0.0977], ["Sn", "2c", 0.4888, 0.2528, 0.0423], ["Sn", "2c", 0.9898, 0.252, 0.5448], ["O", "1a", 0.5668, 0, 0.0809], ["O", "1a", 0.8897, 0, 0.561], ["O", "1b", 0.0889, 0.5, 0.5109], ["O", "1b", 0.3877, 0.5, 1.0008], ["O", "2c", 0.1962, 0.2086, 0.2527], ["O", "2c", 0.2927, 0.1997, 0.7427], ["O", "2c", 0.6938, 0.305, 0.3367], ["O", "2c", 0.7903, 0.3024, 0.8414]], "relaxed_in": "r²SCAN", "starting_structure": "a calculated one from the Materials Project"}, "values": {"refractive_index_at_long_wavelengths": 1.92, "electronic_permittivity": 3.69, "refractive_index_at_589_nm": 1.96, "refractive_index_at_589_nm_by_polarisation": {"along b": 1.95, "at 11° from c": 1.96, "at 11° from a": 1.96}, "birefringence_at_long_wavelengths": 0.011, "birefringence_at_589_nm": 0.011, "abbe_number": 34, "onset_of_direct_absorption_at_1_per_μm_eV": 4.3, "onset_above_band_gap_eV": 0.32, "onset_of_direct_absorption_at_10_per_μm_eV": 4.77, "direct_absorption_at_589_nm_per_μm": 0, "efficiency_of_an_ideal_solar_cell_0.5_μm_thick_by_direct_absorption_percent": 0.0}, "ground_state": {"method": "r²SCAN", "program": "dft", "energy_above_hull_meV_per_atom": 8, "magnetic_order": "none"}, "notes_on_the_results": {"notes": ["Every transition is moved up by 0.92 eV, which makes the least direct gap 4.09 eV, as in HSE06. The band gap in HSE06 is 3.98 eV, and without phonons nothing is absorbed between the two.", "The transition across r²SCAN's least direct gap, at Γ, is weak: its Kane energy 2|p|²/m is 0.05 eV, as a mean over polarisations. The first transition at that point whose mean Kane energy is 1 eV or more lies 0.21 eV higher.", "Some polarisation reaches 1 per μm at 4.27 eV, and at 4.39 eV all of them do, a spread of 0.12 eV. The first polarisation lies along b and the last at 13° from a, 90° apart.", "Up to 11 eV, the mean ε₂, smoothed, has a peak of 5.0 at 9.7 eV."]}, "run_times": {"this_property": ["HSE06 single point with band energies (20 atoms, 24 k-points, bands at 4 k-points): 25 s on 16 vCPUs (AMD EPYC).", "r²SCAN single point with independent-particle optics, 2 runs (20 atoms, 72 k-points): 51 s (1 k-point for the optics, 51 empty bands) and 9.6 min (77 empty bands) on 4 vCPUs (AMD EPYC).", "Together these used 48 vCPU-minutes."]}}